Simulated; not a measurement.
{"formula": "C14H10CuN4O6S2", "space_group": "P-1", "property": "magnetic ground state among collinear orders", "method": {"name": "r²SCAN+rVV10", "program": "dft", "known_error": "On insulators without a U in our tests, it told rightly whether a magnet has a net moment or is an antiferromagnet in 124 of 135, missed measured ordered moments by 0.4 μB on average, and gave an order to 9 of 22 that really have none. Its competing phases and elements may have used any of our builds. Put on one zero, their energies agreed within 0.13 meV per atom in nine of ten, but about one magnetic run in fifty ended in another state."}, "notes": ["The moments are spins alone, and a site's is that within a sphere whose radius is about 0.4 of its atom's shortest bond.", "A label such as O2 counts that element's sites, in the structure's order.", "r²SCAN binds monovalent Cu in oxides too weakly against divalent Cu and the metal, by about 0.1 eV for each Cu atom in our test against measurement. So it makes Cu₂O unstable against CuO and Cu, though the real one is stable.", "Without a U, the gap in r²SCAN+rVV10 of a compound with moments on an open d shell can be several times too narrow."], "caution": "Some of these results are doubtful; see the notes after them.", "structure": {"cell": {"a": 8.873, "b": 9.07, "c": 11.039, "alpha": 88.98, "beta": 70.5, "gamma": 78.76}, "sites": [["Cu", "2i", 0.0727, 0.2172, 0.0269], ["C", "2i", 0.1332, 0.0294, 0.2209], ["C", "2i", 0.1754, 0.8615, 0.3913], ["C", "2i", 0.1771, 0.6977, 0.0691], ["C", "2i", 0.2156, 0.5081, 0.2349], ["C", "2i", 0.2375, 0.9587, 0.2961], ["C", "2i", 0.2649, 0.7948, 0.469], ["C", "2i", 0.2721, 0.61, 0.1443], ["C", "2i", 0.3153, 0.4279, 0.2998], ["C", "2i", 0.3926, 0.9837, 0.2781], ["C", "2i", 0.4214, 0.8215, 0.4494], ["C", "2i", 0.4319, 0.6302, 0.1194], ["C", "2i", 0.4671, 0.453, 0.8184], ["C", "2i", 0.4843, 0.9147, 0.3532], ["C", "2i", 0.4742, 0.4449, 0.2735], ["O", "2i", 0.006, 0.001, 0.7491], ["O", "2i", 0.0349, 0.6757, 0.085], ["O", "2i", 0.0646, 0.6396, 0.8268], ["O", "2i", 0.1711, 0.0466, 0.8985], ["O", "2i", 0.1927, 0.1153, 0.1334], ["O", "2i", 0.2479, 0.7864, 0.9927], ["N", "2i", 0.0422, 0.6993, 0.5549], ["N", "2i", 0.1827, 0.7061, 0.5599], ["N", "2i", 0.2917, 0.3255, 0.9447], ["N", "2i", 0.3124, 0.4239, 0.8593], ["H", "2i", 0.1165, 0.6755, 0.7421], ["H", "2i", 0.0938, 0.4878, 0.2537], ["H", "2i", 0.1053, 0.0307, 0.8446], ["H", "2i", 0.1448, 0.555, 0.8415], ["H", "2i", 0.1951, 0.9489, 0.9364], ["H", "2i", 0.2653, 0.3496, 0.3698], ["H", "2i", 0.4437, 0.0573, 0.2037], ["H", "2i", 0.3936, 0.0654, 0.666], ["H", "2i", 0.446, 0.6181, 0.6795], ["H", "2i", 0.4914, 0.7689, 0.508], ["S", "2i", 0.0056, 0.1969, 0.5613], ["S", "2i", 0.4601, 0.2569, 0.9843]], "relaxed_in": "r²SCAN+rVV10", "starting_structure": "a measured one from the Crystallography Open Database"}, "values": {"magnetic_order": "antiferromagnetic", "kind_of_order_is_decided_in_this_method": true, "net_moment_μB_per_formula_unit": 0.0, "site_moments_μB": {"Cu": [0.71, -0.71], "O2": [0.06, -0.06], "O5": [0.06, -0.06]}, "list_of_orders": [{"order": "spins opposed in all of the Cu–Cu pairs at 4.49 Å, none at 5.11 Å, none at 7.67 Å and all at 10.85 Å", "energy_meV_per_magnetic_atom": -0.7}, {"order": "the ground state's order (spins opposed in all of the Cu–Cu pairs at 4.49 Å, all at 5.11 Å, all at 7.67 Å and all at 10.85 Å)", "energy_meV_per_magnetic_atom": -0.7}, {"order": "spins opposed in all of the Cu–Cu pairs at 4.49 Å, none at 5.11 Å, all at 7.67 Å and all at 10.85 Å", "energy_meV_per_magnetic_atom": -0.7}, {"order": "spins opposed in all of the Cu–Cu pairs at 4.49 Å, none at 5.11 Å, none at 7.67 Å and none at 10.85 Å", "energy_meV_per_magnetic_atom": -0.7}, {"order": "parallel spins", "energy_meV_per_magnetic_atom": 0}]}, "ground_state": {"method": "r²SCAN+rVV10", "program": "dft", "energy_above_hull_meV_per_atom": 263}, "notes_on_the_results": {"notes": ["By their coarse meshes of k-points, the list's energies can be several meV off.", "The lowest orders that were compared lie within 1 meV per magnetic atom of each other, so in this method the crystal would order only below about 10 K, if at all, unless other pairs of spins couple more strongly.", "Its volume ends 7% smaller than in the measured structure from which it began. The calculation leaves out thermal and zero-point expansion.", "Spins are opposed in all of the Cu–Cu pairs at 4.49 Å and in all at 5.11 Å. The spins form alternating (010) layers, 3.9 to 5.0 Å apart.", "This is the lowest state found from 17 collinear starts. The list's distances and energies, per Cu, are from rougher runs with fewer k-points, on the structure relaxed from parallel spins. With the full k-points, and relaxed only where that promised a gain, this state lies 0.7 meV per Cu below parallel spins. Relaxing this order promised next to no gain, so its structure is the one to which the parallel start relaxed. The list leaves out further states, from −0.7 up."]}}